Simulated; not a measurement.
{"formula": "Ca2CrWO6", "space_group": "P-1", "property": "band gap", "method": {"name": "HSE06, without phonons or spin–orbit coupling", "program": "dft", "known_error": "In our tests on 44 magnetic insulators of 3d metals, HSE06 missed the measured gap, mostly an edge of absorption, by 0.7 eV on average, and was usually too wide."}, "notes": ["The least direct gap is taken within one spin.", "Spin–orbit coupling, which is left out, may change this gap.", "An atomic sphere holds only a third to three quarters of a 4d or 5d ion's spin.", "Coordinates of k are in the reciprocal axes of the conventional cell.", "The remaining notes are on the crystal's structure and ground state.", "The gap in r²SCAN+U may be too narrow, but a U on Mo or W can also open a gap in a crystal that is really a metal.", "The magnetic orders were compared without spin–orbit coupling, which is strong on W, and can change which is lowest.", "r²SCAN+U can choose the wrong magnetic order, or give one to a crystal that really has none.", "With a U, an order of the d orbitals can distort a crystal far more than it really does."], "caution": "Some of these results are doubtful; see the notes after them.", "structure": {"cell": {"a": 5.404, "b": 5.457, "c": 9.398, "alpha": 73.98, "beta": 73.62, "gamma": 60.7}, "sites": [["Ca", "2i", 0.1362, 0.1078, 0.6232], ["Ca", "2i", 0.3539, 0.3874, 0.8763], ["Cr", "2i", 0.2521, 0.2478, 0.2494], ["W", "1a", 0, 0, 0], ["W", "1h", 0.5, 0.5, 0.5], ["O", "2i", 0.1083, 0.5969, 0.1005], ["O", "2i", 0.1446, 0.6537, 0.6514], ["O", "2i", 0.2238, 0.0325, 0.1242], ["O", "2i", 0.2914, 0.4652, 0.3787], ["O", "2i", 0.337, 0.8576, 0.8506], ["O", "2i", 0.4018, 0.9022, 0.3994]], "relaxed_in": "r²SCAN+U (U = 1 eV on Cr and 3 eV on W)", "starting_structure": "a calculated one from the Alexandria database"}, "values": {"band_gap_eV": 0.72, "gap_type": "indirect", "valence_top_at": "zone-boundary point k = (0, 0.5, 0)", "conduction_bottom_at": "Γ", "least_direct_gap_eV": 0.81, "least_direct_gap_at": "zone-boundary point k = (0, 0.5, 0.5)", "band_gap_with_spin_orbit_eV": null, "sizes_of_the_largest_moments_within_atomic_spheres_μB": {"Cr": 2.35, "W": 0.39}}, "measured": ["Measured on Ca2CrWO6 (P21/c): ordered moment -0.22 μB (powder, for W, XMCD sum rules)."], "ground_state": {"method": "r²SCAN+U", "program": "dft", "energy_above_hull_meV_per_atom": 41, "band_gap_eV": 0.78, "band_gap_with_spin_orbit_eV": 0.78, "magnetic_order": "ferrimagnetic", "kind_of_order_is_decided_in_this_method": false}, "notes_on_the_results": {"notes": ["Both edges belong to the minority spin.", "HSE06 can hold up moments and open a false gap in a compound of a 4d or 5d metal that is really a metal, as many ruthenates and molybdates are.", "HSE06 with spin–orbit coupling isn't set up here for magnets. The change that the coupling makes in r²SCAN+U would leave a gap of 0.73 eV, but what it does to this partly filled shell there needn't hold in HSE06.", "The remaining notes are on the crystal's structure and ground state.", "The crystal's relaxation began in space group C2/m with 10 atoms in the primitive cell, and didn't keep that symmetry.", "Another structure of this formula, one from the Materials Project in space group P2_1/c, lies 16 meV per atom below the crystal.", "The lowest calculated mixture of competing phases rests on the fitted energy of W, with which that metal's compounds are usually off by 0.1 eV for each of its atoms, and seldom by over 0.3. Alloys and other metal-rich compounds of W are left out in r²SCAN+U, and one of them might lower the mixture.", "The magnetic order is undecided, since the order that was lowest in rougher runs has no final run on this structure.", "The pattern of the opposed spins is in doubt, since the order that was lowest in rougher runs seems to lack a change of structure by which the ground state gained.", "Against the structure on which the magnetic orders were first compared, the lowest one's relaxation strains the crystal by up to 1.5% and shifts atoms by up to 0.08 Å."]}, "run_times": {"this_property": ["HSE06 single point with band energies, 2 runs (20 atoms, 32 k-points, bands at 1 k-point, spin-polarised): 1.9 to 2.5 min each on 16 vCPUs (Intel Xeon).", "PBEsol+U single point, 2 runs (20 atoms, 12 k-points, spin-polarised): 11 to 18 s each on 4 vCPUs (Intel Xeon).", "PBEsol+U search for the lowest filling of the orbitals (20 atoms, 12 k-points, spin-polarised, light settings): 2.2 min on 4 vCPUs (Intel Xeon).", "Together these used 80 vCPU-minutes."]}}